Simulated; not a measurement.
{"formula": "K3NpCl7", "space_group": "Cm", "property": "refractive index and optical absorption", "method": {"name": "r²SCAN+rVV10 by independent particles, moved to HSE06's gap, without excitons, local fields, phonons or spin–orbit coupling", "program": "dft", "known_error": "We have no test on magnets, and in our tests on 54 other crystals with direct gaps over 1.2 eV, it missed the refractive index measured below the gap by 3% on average."}, "notes": ["In a magnet one shift for all transitions is crude, and those within an ion's own shell, which colour many such crystals, are missing. With Np, spin–orbit coupling could lower the edge by anything from almost nothing to about 1.2 eV, and no value from this spectrum is corrected for that. If p, d or f levels of Np form a band edge, spin–orbit coupling mixes them, which can brighten a weak or forbidden transition, though not one that parity forbids. r²SCAN+rVV10 misplaces the f levels of Np, so the transitions from or to them are unreliable.", "Spin–orbit coupling, which is left out, splits a partly filled f shell, and may change the gap and this spectrum markedly.", "The onsets share the error of HSE06's gap. We have no test on such magnets, and in our tests on four magnetic dioxides of actinides HSE06 missed the measured gap by 0.3 eV on average.", "Coordinates of k are in the reciprocal axes of the conventional cell.", "The remaining notes are on the crystal's structure and ground state.", "A partly filled 5f shell has several states in r²SCAN, and a calculation can end in one that is up to 0.1 eV per atom above the lowest, with another gap and another ranking of the magnetic orders.", "The ground state's moments on neptunium are the spins alone, without the orbital moments that spin–orbit coupling brings. The real moments on neptunium, and their order, may be quite different, or they may vanish.", "r²SCAN puts the filled 5f levels of neptunium too high and the empty ones too low, so the real gap may be much wider than r²SCAN's, as it was by 1.5 to 2 eV in our tests of three dioxides.", "With spin–orbit coupling a gap in r²SCAN+rVV10 is usually too narrow, so it needn't be nearer the real one than the gap without.", "r²SCAN+rVV10 can choose the wrong magnetic order, or give one to a crystal that really has none."], "caution": "The crystal's structure or ground state is in some doubt; see the notes after the results.", "structure": {"cell": {"a": 10.392, "b": 9.675, "c": 8.201, "beta": 123.45}, "sites": [["K", "2a", 0, 0, 0], ["K", "4b", 0.0074, 0.2679, 0.5136], ["Np", "2a", 0.4509, 0, 0.974], ["Cl", "2a", 0.1249, 0, 0.7374], ["Cl", "2a", 0.3506, 0, 0.2165], ["Cl", "2a", 0.6465, 0, 0.8586], ["Cl", "4b", 0.1366, 0.3112, 0.2346], ["Cl", "4b", 0.3608, 0.2291, 0.7534]], "relaxed_in": "r²SCAN+rVV10", "starting_structure": "a calculated one from the Alexandria database"}, "values": {"refractive_index_at_long_wavelengths": 1.66, "electronic_permittivity": 2.75, "refractive_index_at_589_nm": 1.69, "refractive_index_at_589_nm_by_polarisation": {"at 7° from a": 1.68, "nearly perpendicular to the ab plane": 1.69, "along b": 1.7}, "birefringence_at_long_wavelengths": 0.012, "birefringence_at_589_nm": 0.016, "abbe_number": 25, "onset_of_direct_absorption_at_1_per_μm_eV": 3.23, "onset_above_band_gap_eV": 0.01, "onset_of_direct_absorption_at_10_per_μm_eV": 4.11, "direct_absorption_at_589_nm_per_μm": 0, "efficiency_of_an_ideal_solar_cell_0.5_μm_thick_by_direct_absorption_percent": 1.6}, "ground_state": {"method": "r²SCAN+rVV10", "program": "dft", "energy_above_hull_meV_per_atom": 34, "magnetic_order": "ferromagnetic", "kind_of_order_is_decided_in_this_method": false}, "notes_on_the_results": {"notes": ["Every transition is moved up by 1.55 eV, which makes the least direct gap 3.21 eV, as in HSE06. That is also its band gap.", "The transition across r²SCAN+rVV10's least direct gap, at the zone-boundary point k = (0, 0, 0.5), is forbidden or nearly so: its Kane energy 2|p|²/m is under 0.01 eV. No transition at that point up to 3.0 eV higher has a mean Kane energy of 1 eV.", "The polarisations' onsets lie close together: their spread, from where one reaches 1 per μm to where all do, is 0.02 eV.", "Up to 10 eV, the mean ε₂, smoothed by 0.1 eV, has peaks of 0.75 at 4.2 eV, 0.78 at 5.3 eV, 1.7 at 6.6 eV and 2.0 at 9.3 eV.", "The remaining notes are on the crystal's structure and ground state.", "The magnetic order is undecided, since the lowest states are too close to rank with confidence. The spins lie 7.1 Å or more apart and hardly couple, so they would be paramagnetic at all but the lowest temperatures."]}, "run_times": {"this_property": ["HSE06 single point with band energies, 2 runs (11 atoms, 3×3×3 k-mesh, bands at 9 k-points, spin-polarised): 4.7 to 7.4 min each on 16 vCPUs (Intel Xeon).", "PBEsol+U single point, 2 runs (11 atoms, 2×2×2 k-mesh, spin-polarised): 27 to 58 s each on 4 vCPUs (Intel Xeon).", "PBEsol+U search for the lowest filling of the orbitals (11 atoms, 2×2×2 k-mesh, spin-polarised, light settings): 3.9 min on 4 vCPUs (Intel Xeon).", "r²SCAN+rVV10 single point with independent-particle optics, 2 runs (11 atoms, 128 k-points, spin-polarised): 2.2 min (1 k-point for the optics, 34 empty bands) and 6.1 min (73 empty bands, k·p interpolation between the k-points) on 16 vCPUs (Intel Xeon).", "Together these used 5.8 vCPU-hours."]}}